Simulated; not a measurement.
{"step": "SiF* → F* + Si*", "face": "tetragonal WSi₂(112)", "about": "Part of a network of reactions for the thermal atomic layer deposition of WSi2 on itself. The slab was cut from the crystal at rev-vdW-DF2's lattice (a = 3.226, c = 7.858 Å), and is 8.4 Å thick, with its lowest 57% of atoms held and Si outermost. In rev-vdW-DF2 it had the lowest surface energy of 19 endings of 9 low-index faces that aren't polar, each in its smallest cell, at chemical potentials midway between those of the film's equilibria with its two neighbouring solids. In rev-vdW-DF2's tests of this slab with Cl, CO and an adatom, a finer k-mesh than the energies' moved an energy of adsorption by up to 0.005 eV (0.3%), a wider cell (where the site was the same) by 0.04 eV (2.4%), and more held layers by 0.09 eV (5.5%), where the percentages are of those energies' mean size. Its outer atoms shift off their symmetric places, in patterns that lie within 0.02 eV a cell of one another. The film is taken to be this form of the crystal, though it may grow in another, or be amorphous.", "method": "Plane-wave PAW DFT in our DFT code. rev-vdW-DF2 made the structures and vibrations, from starts that learned potentials proposed, and r²SCAN+rVV10, optB88-vdW and RPBE are single points on those structures. optB88-vdW is close kin to rev-vdW-DF2, so their agreement shows little, and RPBE has no dispersion, so it binds large fragments too weakly. A star marks what is adsorbed. Each fragment is alone in its cell on a clean face, where a film that grows is crowded and rough. Energies are electronic, with no zero-point energy unless they say so. The slab is W24Si60, with its lowest 48 atoms held, in a cell of 1.24 nm² by 25 Å, with a dipole correction. Its k-mesh is 2×2 shifted for structures and 3×3 for energies, which are extrapolated from a Gaussian smearing of 0.2 eV. Each energy had a search for lower electronic states. rev-vdW-DF2's also tested for a magnet, and the other methods have spin only where it found one. Wavenumbers are with the slab held still, so by the reduced mass the stretch of a bond to one of its atoms is too low, by up to about half where that atom is much the lighter. Reactants and products are each at their lowest found, and apart, from runs that aren't among those timed here. Atoms count as bonded within 1.22 times the sum of their covalent radii plus 0.1 Å, and hollows of different stacking aren't told apart.", "search": "The learned potential PET-MAD began 18 scans and 40 guesses with the bonds half made, and refined the lowest, which it also tried at 24 other places. Another learned potential climbed from 32 copies of the lowest tops. DFT tried 4 of the lowest paths, and a lower one may exist. Moves between sites and conformers are taken to be faster than the step. One calculator jumped between all these structures, which is the likely cause of any warning on its trajectory's energy.", "known_errors": ["Against 15 barriers of small molecules on Ru, Rh, Ir and NiAl, derived from measurements (three are those of functionals that match molecular beams, one of them RPBE), the mean absolute error was 0.41 eV (46% of the mean size) in rev-vdW-DF2, 0.50 (55%) in r²SCAN+rVV10, 0.35 (39%) in optB88-vdW and 0.16 (18%) in RPBE. On average rev-vdW-DF2 put the 7 from the gas 0.56 eV (77%) too low, the 5 splittings on the surface 0.29 eV (31%) too low and the 3 recombinations 0.28 eV (22%) too high. In rev-vdW-DF2, 29 differences between them of over 0.2 eV (0.87 on average) were 58% off, and 86% had the right sign. So rev-vdW-DF2 missed our pass mark (0.2 eV and 25%, with differences under 50% off and 85% right in sign). RPBE met it. Trends between faces are barely tested. No measured case had a halogen, a precursor or a large ligand, or was on Mo or a silicide.", "A random 162 steps were searched again on PET-MAD alone, about three times as hard and from another seed. In rev-vdW-DF2 its top was over 0.1 eV lower (about 14% of a typical barrier) in 24, and that much higher in 11. Only 10 of the lower ones were converged saddles that lead to the products, and those were at most 0.5 eV lower.", "As a test of the program alone, VASP made r²SCAN+rVV10 single points on the same structures for 1099 steps of smaller fragments without spin. Its barriers differed from our DFT code's by a mean 0.004 eV (0.6% of their mean size), and by at most 0.03."], "outcome": "The top is a saddle that was converged on DFT's forces, with a negative curvature along its mode. DFT relaxations from its two sides gave the structures before and after it. Those could stop at 0.05 eV/Å, so either may be a shelf and no true minimum.", "top_above_the_reactants_eV": {"rev-vdW-DF2": 0.69, "r²SCAN+rVV10": 0.96, "optB88-vdW": 0.68, "RPBE": 0.73, "range": "0.28 eV, 37% of their mean size (0.28 eV without RPBE)"}, "reaction_energy_eV": {"rev-vdW-DF2": -0.64, "r²SCAN+rVV10": -0.6, "optB88-vdW": -0.65, "RPBE": -0.67, "range": "0.07 eV, 11% of their mean size (0.05 eV without RPBE)", "signs": "agree"}, "rates": {"about": "By transition-state theory, at kT/h over the highest in free energy of the top and the two sides, with no tunnelling, diffusion or count of equivalent paths. Where two fragments meet, a constant is per site, and is to be multiplied by both coverages. The adsorbate's atoms vibrate harmonically on a rigid slab, with imaginary modes and those under 50 cm⁻¹ raised to that, which understates the entropy of what is loosely bound.", "°C": [200, 300, 400], "forward": {"rev-vdW-DF2_zero_point_change_to_the_top_eV": -0.04, "rev-vdW-DF2_prefactor_over_the_top_at_300_°C_per_s": "7.2e+12", "log10_rate_constant_per_s": {"rev-vdW-DF2": [5.9, 7.1, 8.0], "r²SCAN+rVV10": [3.0, 4.8, 6.0], "optB88-vdW": [6.0, 7.3, 8.1], "RPBE": [5.4, 6.8, 7.7], "range": [3.0, 2.5, 2.1], "range_without_RPBE": [3.0, 2.5, 2.1]}}, "backward": {"rev-vdW-DF2_zero_point_change_to_the_top_eV": -0.02, "rev-vdW-DF2_prefactor_over_the_top_at_300_°C_per_s": "5.3e+12", "log10_rate_constant_per_s": {"rev-vdW-DF2": [-1.2, 1.3, 3.0], "r²SCAN+rVV10": [-3.6, -0.8, 1.3], "optB88-vdW": [-1.2, 1.3, 3.0], "RPBE": [-2.0, 0.6, 2.4], "range": [2.4, 2.1, 1.7], "range_without_RPBE": [2.4, 2.1, 1.7]}}}, "in_rev-vdW-DF2": {"apart": {"SiF*": "Si to 4 Si and 1 W", "F*": "F to 1 Si", "Si*": "Si to 4 Si and 1 W"}, "along_the_path": {"before": {"eV_against_the_top_on_the_structures_mesh": -0.63, "parting_F1–Si2_Å": 1.62, "bonded": "Si to 4 Si and 1 W"}, "top": {"eV_against_the_top_on_the_structures_mesh": 0.0, "parting_F1–Si2_Å": 1.79, "bonded": "F to 1 Si; Si to 4 Si"}, "after": {"eV_against_the_top_on_the_structures_mesh": -1.27, "parting_F1–Si2_Å": 3.3, "bonded": "F to 1 Si; Si to 4 Si and 1 W"}}, "at_the_top": {"bonds_to_the_slab_Å": {"F1–Si(s)": [2.23], "Si2–Si(s)": [2.54, 2.63, 2.63, 2.65]}, "own_bonds_Å": {"F1–Si2": 1.79}, "bader_charge_e": -0.28, "bader_charges_e": {"F1": -0.88, "Si2": 0.6}, "work_function_eV": {"clean": 4.63, "with_it": 4.69}, "largest_move_of_a_slab_atom_Å": 0.59, "wavenumbers_cm-1": "167i 122 123 173 242 447", "structure_Å": "F1 0.00 0.00 1.73; Si2 1.44 -0.63 0.87; Si(s) -1.16 0.62 -0.07; Si(s) 1.46 -0.55 -1.76; Si(s) 2.99 0.98 -0.32; Si(s) -0.18 -2.18 -0.51; Si(s) 2.45 -2.96 0.11"}}, "doubts": ["Some of these results are doubtful; see the notes after them."], "notes_on_the_results": {"doubts": ["SiF* moves distant atoms of the slab by up to 0.41 Å, so its energy may include a change of the face itself.", "The top moves distant atoms of the slab by up to 0.45 Å, so its energy may include a change of the face itself."]}, "run_times": ["a search for a fragment's poses with the learned potential PET-MAD (86 atoms): 156 s on 16 vCPUs (AMD EPYC).", "a search for a step's saddles with the learned potential PET-MAD (86 atoms): 744 s on 16 vCPUs (AMD EPYC).", "rev-vdW-DF2 search for a saddle and its ends in our DFT code, with the learned potential PET-MAD choosing the steps, 2 runs (86 atoms): 595 to 816 s each on 16 vCPUs (AMD EPYC).", "rev-vdW-DF2 relaxation of a slab in our DFT code (84 atoms): 26 s on 16 vCPUs (AMD EPYC).", "rev-vdW-DF2 single point on a slab in our DFT code, with a search for lower electronic states, 3 runs (84 to 86 atoms): 16 to 276 s each on 16 vCPUs (AMD EPYC).", "r²SCAN+rVV10 single point on a slab in our DFT code, with a search for lower electronic states, 2 runs (84 to 86 atoms): 82 to 107 s each on 16 vCPUs (AMD EPYC).", "optB88-vdW single point on a slab in our DFT code, with a search for lower electronic states, 2 runs (84 to 86 atoms): 29 to 47 s each on 16 vCPUs (AMD EPYC).", "RPBE single point on a slab in our DFT code, with a search for lower electronic states, 2 runs (84 to 86 atoms): 19 to 38 s each on 16 vCPUs (AMD EPYC).", "searches for saddles and their ends with a learned potential, and not DFT (86 atoms): 19 s on one shared H100.", "rev-vdW-DF2 force constants of an adsorbate by finite differences in our DFT code (86 atoms): 129 s on 16 vCPUs (AMD EPYC)."]}